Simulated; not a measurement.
{"title": "SiH₂* → SiH* + H*, bridging the two atoms of one dimer (Si and Si) on Si(001)-2×1, strained by +3.0% in its plane", "sort": "decomposition of an adsorbed fragment", "process": "epitaxy on Si from the vapour, or its doping, pretreatment or contamination", "equation": "SiH₂* → SiH* + H*", "surface": "Si(001)-2×1, strained by +3.0% in its plane: rows of dimers, eight to a cell. It is clean but for the reacting site. The site is the two atoms of one dimer (Si and Si), which the group bridges. In the equation, * marks a group on the surface.", "series": [{"series": "decomposition of an adsorbed fragment, as the strain changes (reaction: SiH₂* → SiH* + H*; crystal: Si; face: (001)-2×1; cover of the other sites: none; bridging the two atoms of one dimer (Si and Si))", "what_changes": "the strain", "here": "strained by +3.0% in its plane"}, {"series": "decomposition of an adsorbed fragment, as the site changes (reaction: SiH₂* → SiH* + H*; crystal: Si; face: (001)-2×1; cover of the other sites: none; strain: strained by +3.0% in its plane)", "what_changes": "the site", "here": "bridging the two atoms of one dimer (Si and Si)"}], "method": {"slab": "The slab has 7 atomic layers, and was built, before its strain, at the bulk's r²SCAN+rVV10 lattice constants. Its lowest two layers are held, as is the underside's ending of H. The top's reconstruction and cover were chosen, and weren't tested against others. For this record DFT relaxed all but the 64 held atoms of the slab's 147 (Si₁₁₃H₃₄), in a periodic cell of 15.84 by 15.84 Å at 90° (2.51 nm²) that is 25 Å high.", "dft": "Plane-wave PAW DFT in our DFT code, with a cutoff of 510 eV (around which the plane waves fade out), the single k-point (0.25, 0.25), Gaussian smearing of 0.02 eV and a dipole correction. Structures were converged on r²SCAN+rVV10's own forces, to 0.03 eV/Å unless a doubt says otherwise, by our optimiser, in which a learned potential only chooses the next point. Each energy is then a single point with a search for lower electronic states, magnetic ones included. The values in HSE06-D3(BJ), rev-vdW-DF2 and RPBE are such single points on r²SCAN+rVV10's structures, and not those methods' own minima or saddles. RPBE has no dispersion term, so can put a state that dispersion binds, as it does a large adsorbed molecule, far too high.", "search": "Paths were searched with the potential PET-MAD (PET-MAD-S 1.6, learned from r²SCAN without spin), with D3(BJ) added. From 4 choices of reacting atoms it relaxed 97 poses with the bonds half made, tried to climb from 3 of them to saddles, and drove the bonds from 10 other starts, and found 13 paths, repeats included. 2 of the lowest paths were then tried in DFT. The record gives one that runs downhill from the gas if there is one, and otherwise the lowest, preferring those without side reactions. Each saddle has a negative curvature in DFT, and was followed down on both sides. A lower path, or another reaction altogether, may exist.", "zero_point_terms": "They are harmonic, from the vibrations of 9 atoms at and around the reacting bonds, with all the others held. Each is for r²SCAN+rVV10's own states, and needn't suit a method whose value is between others.", "warnings": "The optimiser's points go through the program's interface for dynamics, which can warn of a trajectory's energy whenever the search jumps to an unrelated structure. A real change of electronic state at a given structure shows against its single point, and is then listed as a doubt."}, "known_errors": ["This sort of step missed our check against measurements. Against a barrier that we estimated from the measured lifetime of SiH₃ on Si(001) and an assumed prefactor, with zero-point terms added and the lowest of our mechanisms, r²SCAN+rVV10 was 0.34 eV too low (36% of its size). On the same structures the error was 0.34 eV (37%) in HSE06-D3(BJ), 0.53 eV (56%) in rev-vdW-DF2, 0.40 eV (43%) in RPBE.", "In 94 random steps of this kind, a second search with two to four times the tries found a path more than 0.1 eV lower, or one with no barrier, in 6, where barriers averaged 1.0 eV. Six slower ones hadn't ended, and neither search can find a mechanism that wasn't among its routes.", "On our structures, mostly of non-metals, VASP's single points repeated 133 of r²SCAN+rVV10's barriers to 0.008 eV on average (1% of their mean size), and 159 reaction energies to 0.012 eV (1%). A finer k-mesh moved such values by under 0.01 eV on average (under 1%), and by 0.17 eV at most.", "Energies are electronic ones, extrapolated to no smearing, with no zero-point, thermal or entropy terms and no spin–orbit coupling. They hold for this slab and coverage, and the slab's size wasn't varied for this case."], "doubts": ["Some of these results are doubtful; see the notes after them."], "reacting_bonds": {"site_and_mechanism": "the group's H moves to a surface Si atom that is two bonds from its site", "bonds_to_form": ["H146–Si15"], "bonds_to_break": ["Si145–H146"]}, "outcome": "One saddle was found on the path.", "values": [{"quantity": "barrier", "definition": "The energy of the saddle less that of the surface before the step.", "eV": {"r²SCAN+rVV10": 1.13, "HSE06-D3(BJ)": 1.25, "rev-vdW-DF2": 1.07, "RPBE": 1.15}, "agreement": "The slab's 3 methods with dispersion span 0.18 eV, or 16% of r²SCAN+rVV10's value.", "zero_point_term_to_add_eV": {"r²SCAN+rVV10": -0.1}}, {"quantity": "reverse barrier", "definition": "The energy of the saddle less that of the path's end.", "eV": {"r²SCAN+rVV10": 1.1, "HSE06-D3(BJ)": 1.1, "rev-vdW-DF2": 0.84, "RPBE": 0.86}, "agreement": "The slab's 3 methods with dispersion span 0.26 eV, or 24% of r²SCAN+rVV10's value.", "zero_point_term_to_add_eV": {"r²SCAN+rVV10": -0.08}}, {"quantity": "reaction energy", "definition": "The energy of the path's end less that of the surface before the step. It's negative where the step releases energy. The product is the minimum in which this path ends, and may not be the lowest.", "eV": {"r²SCAN+rVV10": 0.03, "HSE06-D3(BJ)": 0.15}, "zero_point_term_to_add_eV": {"r²SCAN+rVV10": -0.02}}], "rate_constants": {"about": "log₁₀ of rates in s⁻¹ over one saddle at one site, by harmonic transition-state theory. Each takes its method's energies, and r²SCAN+rVV10's quantum vibrations of the atoms that the zero-point terms cover, with those under 50 cm⁻¹ raised to that. The spread is that of the methods with dispersion. It isn't the whole error, since tunnelling, other paths, anharmonic motion and the other atoms' entropy are left out. None is given where a barrier is too low for the theory, or from a molecule that the method binds by under 3kT. They haven't been checked against measurements, and aren't rates of growth or etching.", "tables": [{"of": "From the surface before the step over the saddle.", "rates": [{"celsius": 400, "log10_per_second": {"r²SCAN+rVV10": 5.0, "HSE06-D3(BJ)": 4.1, "rev-vdW-DF2": 5.4, "RPBE": 4.8}, "spread_in_decades": 1.3}, {"celsius": 600, "log10_per_second": {"r²SCAN+rVV10": 6.8, "HSE06-D3(BJ)": 6.1, "rev-vdW-DF2": 7.2, "RPBE": 6.7}, "spread_in_decades": 1.1}, {"celsius": 800, "log10_per_second": {"r²SCAN+rVV10": 8.0, "HSE06-D3(BJ)": 7.4, "rev-vdW-DF2": 8.3, "RPBE": 7.9}, "spread_in_decades": 0.9}, {"celsius": 1000, "log10_per_second": {"r²SCAN+rVV10": 8.8, "HSE06-D3(BJ)": 8.3, "rev-vdW-DF2": 9.0, "RPBE": 8.7}, "spread_in_decades": 0.7}]}, {"of": "Backwards from the path's end over the saddle.", "rates": [{"celsius": 400, "log10_per_second": {"r²SCAN+rVV10": 5.1, "HSE06-D3(BJ)": 5.2, "rev-vdW-DF2": 7.1, "RPBE": 6.9}, "spread_in_decades": 2.0}, {"celsius": 600, "log10_per_second": {"r²SCAN+rVV10": 7.0, "HSE06-D3(BJ)": 7.0, "rev-vdW-DF2": 8.5, "RPBE": 8.3}, "spread_in_decades": 1.5}, {"celsius": 800, "log10_per_second": {"r²SCAN+rVV10": 8.1, "HSE06-D3(BJ)": 8.1, "rev-vdW-DF2": 9.4, "RPBE": 9.2}, "spread_in_decades": 1.3}, {"celsius": 1000, "log10_per_second": {"r²SCAN+rVV10": 8.9, "HSE06-D3(BJ)": 8.9, "rev-vdW-DF2": 9.9, "RPBE": 9.8}, "spread_in_decades": 1.0}]}]}, "notes": ["A separate search over sites and conformers found no product of this equation alone that lies more than 0.05 eV below this path's.", "HSE06-D3(BJ)'s values are less sure, since the program warned of the saddle (dispersion reference change)."], "states": {"about": "All of these are r²SCAN+rVV10's, unless a key names another method. An atom's number is its place in the cell, and a bonded neighbour is any atom within about 1.3 times the sum of the covalent radii, which at a saddle can be a mere contact. Energies count from the surface before the step, with any arriving gas far away. An imaginary wavenumber is from DFT's curvature along a direction that the optimiser's model gave, so its size is a lower limit. Stiff vibrations are the harmonic ones above 1300 cm⁻¹, of the atoms around the reacting bonds alone. Bader's charges are left out where their basins were doubtful, and on a slab with covalent bonds between like atoms, where their signs can mislead. Löwdin's are on another scale, and are too positive by the electrons that their orbitals miss, as their mean shows. Atoms' moments are Hirshfeld's. A slab's gap and edges are those of the whole thin slab at its k-points, surface states and underside included, so they aren't the material's own. Those points omit Γ, so they can overstate even the slab's gap, and serve only to compare states. The dipole is the whole cell's, and is positive where its positive end is on top.", "in_order": [{"state": "the surface before the step", "is": "a minimum", "energy_eV": 0.0, "lengths_Å": {"H146–Si15": 3.93, "Si145–H146": 1.48}, "stiff_vibrations_per_cm": [2196, 2224], "bonded_neighbours_Å": {"Si15": "Si16 2.30, Si31 2.38, Si27 2.39", "Si145": "H146 1.48, H147 1.48, Si12 2.32, Si11 2.33", "H146": "Si145 1.48"}, "loewdin_charges_e": {"Si15": -0.12, "Si145": 0.35, "H146": -0.04, "mean of all atoms": 0.04}, "gap_eV": {"r²SCAN+rVV10": 0.33, "HSE06-D3(BJ)": 0.69}, "band_edges_from_the_vacuum_eV": {"r²SCAN+rVV10": {"highest_filled": -5.1, "lowest_empty": -4.77}, "HSE06-D3(BJ)": {"highest_filled": -5.26, "lowest_empty": -4.58}}, "dipole_e_Å": -0.17}, {"state": "the path's start", "is": "a minimum", "energy_eV": 0.0, "lengths_Å": {"H146–Si15": 3.93, "Si145–H146": 1.48}}, {"state": "the saddle", "is": "a saddle", "energy_eV": 1.13, "lengths_Å": {"H146–Si15": 1.68, "Si145–H146": 2.08}, "angles_deg": {"Si145–H146–Si15": 136}, "imaginary_wavenumber_per_cm": 821, "stiff_vibrations_per_cm": [2109], "bonded_neighbours_Å": {"Si15": "H146 1.68, Si16 2.36, Si27 2.38, Si31 2.43", "Si145": "H147 1.50, Si11 2.31, Si12 2.34", "H146": "Si15 1.68"}, "loewdin_charges_e": {"Si15": 0.02, "Si145": 0.13, "H146": -0.02, "mean of all atoms": 0.04}, "gap_eV": {"r²SCAN+rVV10": 0.12, "HSE06-D3(BJ)": 0.34}, "dipole_e_Å": -0.18}, {"state": "the path's end", "is": "a minimum", "energy_eV": 0.03, "lengths_Å": {"H146–Si15": 1.49, "Si145–H146": 4.34}, "stiff_vibrations_per_cm": [2032, 2169], "bonded_neighbours_Å": {"Si15": "H146 1.49, Si27 2.38, Si31 2.38, Si16 2.40", "Si145": "H147 1.52, Si12 2.32, Si11 2.33", "H146": "Si15 1.49"}, "loewdin_charges_e": {"Si15": 0.18, "Si145": 0.05, "H146": -0.04, "mean of all atoms": 0.04}, "moments_muB": {"cell": 0.0, "Si16": -0.56, "Si7": -0.41, "Si8": 0.41, "Si145": 0.33}, "gap_eV": {"r²SCAN+rVV10": 0.25, "HSE06-D3(BJ)": 0.56}, "dipole_e_Å": -0.25}]}, "structures": {"about": "Positions in Å of the reacting groups and the atoms that hold them, with the vacuum along +z. The slab is periodic in its plane, so two bonded atoms may be printed a cell apart. The minima and saddles are r²SCAN+rVV10's.", "the path's start": "Si11 8.69 7.96 14.69; Si12 11.12 7.91 14.68; Si15 8.61 11.86 14.99; Si16 10.83 11.91 14.33; Si27 8.06 9.98 13.62; Si31 8.04 13.74 13.64; Si145 9.91 7.92 16.67; H146 9.92 9.15 17.51; H147 9.90 6.68 17.48", "the saddle": "Si11 8.62 7.99 14.69; Si12 11.03 8.05 14.82; Si15 8.73 11.71 14.92; Si16 10.99 11.90 14.26; Si27 8.04 9.93 13.50; Si31 8.00 13.70 13.72; Si145 9.68 8.78 16.58; H146 9.01 10.73 16.26; H147 9.63 7.93 17.81", "the path's end": "Si11 8.64 7.94 14.74; Si12 11.18 7.94 14.74; Si15 8.71 11.85 14.79; Si16 11.10 11.87 14.70; Si27 8.04 9.91 13.59; Si31 8.03 13.79 13.60; Si145 9.91 7.91 16.69; H146 8.20 11.87 16.20; H147 9.92 6.40 16.84"}, "notes_on_the_results": {"doubts": ["In at least one state a bare dimer is flat, with opposed spins, where the clean face's are buckled. ", "A lower electronic state turned up at the path's end, and was relaxed there. The path itself was followed in a higher one."]}, "run_times": ["relaxations with the learned potential PET-MAD and D3(BJ) (147 atoms): 73 s on 8 vCPUs (AMD EPYC).", "r²SCAN+rVV10 relaxation in our DFT code, with the learned potential PET-MAD choosing the steps, 8 runs (147 atoms): 80 to 1,895 s each on 16 vCPUs (AMD EPYC, Intel Xeon).", "r²SCAN+rVV10 single point in our DFT code, with a search for lower electronic states, 11 runs (147 atoms): 243 to 1,142 s each on 16 vCPUs (AMD EPYC, Intel Xeon).", "search for the step's paths with the learned potential PET-MAD and D3(BJ) (147 atoms): 647 s on 16 vCPUs (AMD EPYC).", "r²SCAN+rVV10 search for saddles and their ends in our DFT code, with the learned potential PET-MAD choosing the steps (147 atoms): 756 s on 16 vCPUs (AMD EPYC).", "rev-vdW-DF2 single point in our DFT code, with a search for lower electronic states (147 atoms): 128 s on 16 vCPUs (AMD EPYC).", "RPBE single point in our DFT code, with a search for lower electronic states (147 atoms): 124 s on 16 vCPUs (AMD EPYC).", "HSE06-D3(BJ) single point in our DFT code, with a search for lower electronic states (147 atoms): 21 s on one H200.", "rev-vdW-DF2 single points on 2 structures in our DFT code, with a search for lower electronic states (147 atoms): 522 s on 16 vCPUs (Intel Xeon).", "RPBE single points on 2 structures in our DFT code, with a search for lower electronic states (147 atoms): 529 s on 16 vCPUs (AMD EPYC).", "HSE06-D3(BJ) single points on 2 structures in our DFT code, with a search for lower electronic states (147 atoms): 43 s on one H200.", "r²SCAN+rVV10 force constants by finite differences in our DFT code, 3 runs (147 atoms): 1,058 to 4,464 s each on 16 vCPUs (AMD EPYC, Intel Xeon).", "search for the lowest product with the learned potential PET-MAD and D3(BJ) (147 atoms): 306 s on 16 vCPUs (AMD EPYC)."]}